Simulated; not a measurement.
{"formula": "BaMnPuSe4", "space_group": "P2_1/m", "property": "electric field gradients and quadrupole couplings", "method": {"name": "r²SCAN+rVV10", "program": "dft", "known_error": "In our tests on 74 crystals, none a known magnet or with a U, 83 quadrupole couplings lay typically 10% from the measured ones, but small ones can be far off, and in four salts with nearly degenerate d orbitals Fe's Mössbauer splittings were mostly 1.6 to 3 times too large."}, "notes": ["The gradients are for atoms at rest. Vzz is the tensor's principal value of largest size. A coupling is the size of eQVzz/h, for the isotope's tabulated quadrupole moment Q (Stone, IAEA, INDC(NDS)-0833, 2021). A site's number counts its element's sites in the structure's order.", "Spin–orbit coupling is left out, which can move the gradients at and beside Pu. In our tests it moved some heavy elements' by next to nothing, and Bi's in Bi₂Se₃ by over half.", "The gradients are those of the magnetic state, whose order, uneven filling of the orbitals or slight distortion can give a site a gradient or an asymmetry that the structure's symmetry forbids. Where it makes a site's atoms differ, the largest is given. An NQR line leaves out the hyperfine field of that order, which would split it.", "The remaining notes are on the crystal's structure and ground state.", "A partly filled 5f shell has several states in r²SCAN, and a calculation can end in one that is up to 0.1 eV per atom above the lowest, with another gap and another ranking of the magnetic orders.", "r²SCAN puts the filled 5f levels of plutonium too high and the empty ones too low, so the real gap may be much wider than r²SCAN's.", "With spin–orbit coupling a gap in r²SCAN+rVV10 is usually too narrow, so it needn't be nearer the real one than the gap without.", "r²SCAN+rVV10 can choose the wrong magnetic order, or give one to a crystal that really has none."], "caution": "Some of these results are doubtful; see the notes after them.", "values": {"sites": {"Ba": {"Vzz_1e21_V_per_m2": 5.2, "asymmetry": 0.1, "isotope": "137Ba", "quadrupole_coupling_size_MHz": 29.7, "highest_NQR_line_MHz": 14.9}, "Mn": {"Vzz_1e21_V_per_m2": 5.75, "asymmetry": 0.22, "Vzz_axis": "along b", "isotope": "55Mn", "quadrupole_coupling_size_MHz": 45.9, "highest_NQR_line_MHz": 13.6}, "Pu": {"Vzz_1e21_V_per_m2": null}, "Se1": {"Vzz_1e21_V_per_m2": 4.07, "asymmetry": 0.2}, "Se2": {"Vzz_1e21_V_per_m2": 3.49, "asymmetry": 0.97}, "Se3": {"Vzz_1e21_V_per_m2": 25.1, "asymmetry": 0.13}}}, "structure": {"cell": {"a": 7.173, "b": 6.145, "c": 8.994, "beta": 107.8}, "sites": [["Ba", "2e", 0.2394, 0.25, 0.4394], ["Mn", "2e", 0.7429, 0.25, 0.8183], ["Pu", "2e", 0.2427, 0.25, 0.9374], ["Se", "2e", 0.9311, 0.25, 0.6336], ["Se", "2e", 0.9312, 0.25, 0.0918], ["Se", "4f", 0.4809, 0.5142, 0.774]], "relaxed_in": "r²SCAN+rVV10", "starting_structure": "a calculated one from the Alexandria database"}, "ground_state": {"method": "r²SCAN+rVV10", "program": "dft", "energy_above_hull_meV_per_atom": 58, "magnetic_order": "antiferromagnetic"}, "notes_on_the_results": {"notes": ["In 10²¹ V/m², Vzz comes out as +23.2 (asymmetry 0.33) at Pu. That isn't given as a value, since the f shell may be partly filled, and this calculation can't be relied on for which of its orbitals are filled.", "By Löwdin's projections, Mn's d orbitals hold 5.45 electrons, and dxy + dx²−y² − (dxz + dyz)/2 − dz² is +0.08, with z along the axis of Vzz. These counts move charge from anions to cations, so they compare only between sites with like neighbours, and to about 0.03 electron. A positive imbalance makes Vzz more positive, but uneven p orbitals, which aren't counted, often outweigh it.", "Where the asymmetry is near 1, Vzz's sign and axis say little.", "The remaining notes are on the crystal's structure and ground state.", "The ground state's moments on plutonium are the spins alone, without the orbital moments that spin–orbit coupling brings. The real moments on plutonium, and their order, may be quite different, or they may vanish.", "In its magnetic order, a distortion shifts atoms by up to 0.02 Å, which is averaged out in the structure that is given.", "The ground state's band edges weren't searched for again with spin–orbit coupling, so its gap with that may be too wide."]}, "run_times": {"this_property": ["r²SCAN+rVV10 single point with electric field gradients (28 atoms, 144 k-points, spin-polarised): 17 min on 16 vCPUs (Intel Xeon).", "r²SCAN+rVV10 single point (28 atoms, 144 k-points, spin-polarised): 25 min on 16 vCPUs (Intel Xeon).", "Together these used 11 vCPU-hours."]}}